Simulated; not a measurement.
{"formula": "Y3HfN4", "space_group": "Cmmm", "property": "phonon-limited electrical resistivity", "method": {"name": "Harmonic phonons and their coupling to the electrons by linear response in PBEsol, with spin–orbit coupling, and then the Boltzmann equation, whose result our own script scales to the converged plasma energy", "program": "dft", "known_error": "In our tests on 16 heavy metals it gave 0.6 to 1.3 times the measured resistivities, and typically 0.85 times."}, "notes": ["The mesh of phonons stands for a supercell 12 Å wide. The electrons' smearing of 0.4 eV, with which the phonons were calculated, can hide a weak charge-density wave. For the sums over the Fermi surface, the phonons and their coupling were interpolated onto a much denser mesh.", "The resistivity that is given without an axis is the inverse of the conductivity's mean over directions, the mean free path is a mean too, and the plasma energy a root mean square.", "In our tests on 19 superconductors, which were without spin–orbit coupling, λ in PBEsol missed the value inferred from experiment by a factor of 1.4 on average.", "It's in PBEsol since we don't run r²SCAN's linear response with spin–orbit coupling."], "caution": "Some of these results are doubtful; see the notes after them.", "values": {"resistivity_300K_microohm_cm": 14, "resistivity_by_axis_300K_microohm_cm": {"a": 14, "b": 15, "c": 14}, "resistivity_rise_300K_percent_per_K": 0.47, "resistivity_77K_microohm_cm": 0.91, "resistivity_of_8nm_wire_along_best_of_three_axes_300K_microohm_cm": 31, "current_weighted_mean_free_path_300K_nm": 13, "drude_lifetime_300K_fs": 14, "electronic_thermal_conductivity_by_wiedemann_franz_300K_W_per_m_K": 51, "plasma_energy_eV": 4.9, "plasma_energy_by_axis_eV": {"a": 5.0, "b": 4.8, "c": 5.0}, "root_mean_square_fermi_speed_1e6_m_per_s": 0.91, "states_of_both_spins_at_fermi_level_per_eV_per_atom": 0.15, "electron_phonon_coupling_lambda": 0.32, "transport_electron_phonon_coupling": 0.38, "phonon_energy_below_which_half_of_the_transport_coupling_lies_meV": 46, "phonon_energy_below_which_half_of_the_resistivity_at_77K_lies_meV": 18}, "structure": {"cell": {"a": 6.789, "b": 9.559, "c": 3.375}, "sites": [["Y", "2a", 0, 0, 0], ["Y", "4f", 0.25, 0.25, 0.5], ["Hf", "2b", 0.5, 0, 0], ["N", "4h", 0.2673, 0, 0.5], ["N", "4i", 0, 0.2606, 0]], "relaxed_in": "r²SCAN", "starting_structure": "a calculated one from the Alexandria database"}, "ground_state": {"method": "r²SCAN", "program": "dft", "energy_above_hull_meV_per_atom": 10, "magnetic_order": "none"}, "notes_on_the_results": {"notes": ["The values aren't for the structure given, but for the one to which it relaxes again in PBEsol without spin–orbit coupling, where its volume is 2.2% smaller.", "In μΩ cm, the resistivity is 1207 times the transport coupling, λ_tr, over the square of the plasma energy in eV, times 0.80 for how fully 300 K excites the phonons, and times 0.96 for the rest: the current favours the states that scatter least, and the bands change within kT of the Fermi level. The rise with temperature and the value at 77 K are by Ziman's formula, which at 77 K lay 10 to 80% above the full Boltzmann equation in our tests.", "The wire is a square one along b, the best of three directions at right angles, whose walls scatter every electron diffusely. Wires in other directions may differ: in our two tests on cubic metals, they gave up to 7% more in NiAl, and about twice as much in ReO₃.", "The mean free path isn't scaled to the converged plasma energy, and its convergence with the mesh for the Fermi surface wasn't checked. With an eighth of the points on the mesh for the Fermi surface, the resistivity comes out 1% lower, and the wire's differs by under 1%. The full mesh's density of states is within 3% of the converged one. The phonons' own mesh wasn't refined. At q = (0, 0, 0.5), q = (0, 1, 0.5) and q = (0.5, 0.5, 0) in the reciprocal axes of the cell that is given, where a distortion would double the primitive cell, the phonons are merely interpolated, so an instability there could be missed."]}, "run_times": {"this_property": ["PBEsol single point, 2 runs (8 atoms): 5 s (105 k-points) and 16 s (864 k-points) on 4 vCPUs (Intel Xeon).", "PBEsol relaxation (8 atoms, 336 k-points, 6 steps): 24 s on 4 vCPUs (Intel Xeon Platinum 8259CL).", "PBEsol+SOC DFPT electron–phonon coupling with its ground state, Boltzmann resistivity and Eliashberg equations (8 atoms, 324 k-points, 12-point q-mesh, 6,144-point fine k- and q-mesh): 5.9 h on 60 vCPUs (Intel Xeon).", "Together these used 355 vCPU-hours."]}}